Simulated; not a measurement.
{"formula": "La2ScNi9", "space_group": "R-3m", "property": "magnetic moments under pressure", "method": {"name": "r²SCAN, from cells of slightly less and more volume with the shape and atoms relaxed, at 0 K", "program": "dft", "known_error": "In our tests of r²SCAN on three strongly magnetic metals, the net moment's fall with pressure was within 12% of the measured one in two of them, but three times too small in YFe₂, and in 29 crystals whose d ln m/d ln V was 1 or more, another meta-GGA found no magnetic order in half, and typically differed by a factor of two in the rest."}, "caution": "The crystal's structure or ground state is in some doubt; see the notes after the results.", "structure": {"cell": {"a": 4.89, "c": 24.987}, "sites": [["La", "6c", 0, 0, 0.1359], ["Sc", "3a", 0, 0, 0], ["Ni", "3b", 0, 0, 0.5], ["Ni", "6c", 0, 0, 0.3329], ["Ni", "18h", 0.1663, 0.8337, 0.4104]], "relaxed_in": "r²SCAN", "starting_structure": "a calculated one from the Alexandria database"}, "values": {"log_moment_slope_with_log_volume": 2.98, "hydrostatic_bulk_modulus_GPa": 129}, "ground_state": {"method": "r²SCAN", "program": "dft", "energy_above_hull_meV_per_atom": 53, "magnetic_order": "antiferromagnetic", "kind_of_order_is_decided_in_this_method": false}, "notes_on_the_results": {"notes": ["With 2% less and more volume (steps of 0.02 in ln V), and the shape and atoms relaxed, in the same magnetic order, the pressure changes by +2.70 and −2.46 GPa, which is a bulk modulus of 129 GPa. Each 1% of volume changes a by 0.29% and c by 0.41%.", "The integral of the spin density's size, which is 0.25 μB per atom, changes by −6.20% when squeezed and by +5.72% when stretched, so d ln m/d ln V is 2.98.", "The remaining notes are on the crystal's structure and ground state.", "The magnetic order is undecided, since the lowest states are too close to rank with confidence. DFT often gives a metal weak moments that the real one lacks, so this one's may not be real."]}, "run_times": {"this_property": ["r²SCAN relaxation in a fixed cell, 5 runs (24 atoms, 256 k-points, spin-polarised): from 89 s (3 steps) to 3.7 min (4 steps) on 16 vCPUs (Intel Xeon), summing to 11 min."]}}